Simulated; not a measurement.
{"formula": "YMnO3", "space_group": "Pnma", "property": "phonon spectrum", "method": {"name": "harmonic phonons by finite displacements in r²SCAN+U", "program": "The DFT code for the forces and phonopy 4.13 for the interpolation, with our own scripts for the force constants and sums", "known_error": "In our tests of r²SCAN on magnetic insulators, mostly with a U, the highest optical frequency at Γ, without any longitudinal shift, was typically 1% from the measured one and at worst 35% (17 crystals), and the entropy, which lacks the spins' part, up to 22% too low (4)."}, "notes": ["The force constants are from frozen waves at 8 distinct wavevectors, on a superlattice that is at least 10 Å across.", "The LO–TO splitting is from Born charges and ε∞ found by perturbation theory with PBEsol+U, on the crystal as relaxed in PBEsol+U, with a U of 3.9 eV on Mn, so the longitudinal modes and the highest frequency are less sure than the rest.", "The optical frequencies at Γ are without the shift of the longitudinal modes.", "The sums over the modes are given whether or not the crystal survives to each temperature, and leave out anharmonicity, thermal expansion and the spins' part.", "An instability between the calculated wavevectors could be missed, as could a weak one to a uniform strain.", "The Debye temperature is that of a Debye spectrum with the same mean frequency, and can lie far from the usual one, which rests on the sound waves.", "The dispersion's lines are in the reciprocal axes of the conventional cell, and run from Γ up to the wave that doubles the primitive cell. A point with * is interpolated, which is least sure for the lowest branches, and can make a real mode imaginary. At ζ = 0 the longitudinal modes have their shift for that direction.", "Wavevectors q are in the reciprocal axes of the conventional cell.", "The remaining notes are on the crystal's structure and ground state.", "A real form can lie above another if it is made at high pressure or temperature. DFT can also misrank two forms, as r²SCAN puts rutile above anatase, and hcp Co above bcc.", "In our tests on oxides, the gap in r²SCAN with a U missed measured ones by 0.5 eV on average, and was about as often too wide as too narrow.", "r²SCAN+U can choose the wrong magnetic order, or give one to a crystal that really has none."], "values": {"has_imaginary_modes": false, "highest_frequency_cm-1": 668, "optical_frequencies_at_gamma_cm-1": [103, 120, 143, 148, 149, 165, 170, 177, 180, 182, 196, 203, 209, 218, 228, 238, 259, 266, 274, 281, 288, 297, 317, 319, 320, 322, 327, 334, 335, 338, 338, 339, 357, 361, 371, 388, 390, 410, 448, 461, 466, 469, 482, 501, 506, 522, 525, 528, 531, 536, 569, 569, 571, 577, 581, 593, 626], "highest_longitudinal_frequency_at_gamma_cm-1": 668, "frequencies_at_zone_boundary_cm-1": {"q = (0, 1/2, 0)": [84, 84, 92, 92, 126, 126, 146, 146, 155, 155, 168, 168, 193, 193, 207, 207, 227, 227, 245, 245, 276, 276, 282, 282, 296, 296, 320, 320, 324, 324, 333, 333, 343, 343, 368, 368, 373, 373, 419, 419, 440, 440, 462, 462, 484, 484, 498, 498, 504, 504, 534, 534, 549, 549, 557, 557, 600, 600, 661, 661], "q = (1/2, 0, 0)": [89, 89, 101, 101, 138, 138, 144, 144, 158, 158, 166, 166, 175, 175, 208, 208, 232, 232, 245, 245, 252, 252, 292, 292, 308, 308, 313, 313, 321, 321, 344, 344, 350, 350, 357, 357, 390, 390, 418, 418, 443, 443, 461, 461, 478, 478, 502, 502, 508, 508, 544, 544, 554, 554, 571, 571, 604, 604, 619, 619], "q = (1/2, 1/2, 0)": [91, 91, 91, 91, 122, 122, 122, 122, 175, 175, 175, 175, 217, 217, 217, 217, 230, 230, 230, 230, 265, 265, 265, 265, 303, 303, 303, 303, 330, 330, 330, 330, 381, 381, 381, 381, 407, 407, 407, 407, 433, 433, 433, 433, 496, 496, 496, 496, 514, 514, 514, 514, 550, 550, 550, 550, 630, 630, 630, 630], "q = (1/2, 0, 1/2)": [94, 94, 112, 112, 135, 135, 136, 136, 146, 146, 172, 172, 202, 202, 203, 203, 213, 213, 244, 244, 255, 255, 261, 261, 284, 284, 311, 311, 336, 336, 356, 356, 360, 360, 363, 363, 399, 399, 407, 407, 419, 419, 425, 425, 458, 458, 526, 526, 538, 538, 543, 543, 572, 572, 577, 577, 597, 597, 603, 603], "q = (0, 0, 1/2)": [98, 98, 108, 108, 116, 116, 136, 136, 156, 156, 183, 183, 193, 193, 210, 210, 222, 222, 248, 248, 254, 254, 262, 262, 294, 294, 314, 314, 319, 319, 322, 322, 366, 366, 371, 371, 382, 382, 411, 411, 433, 433, 440, 440, 462, 462, 513, 513, 516, 516, 544, 544, 558, 558, 571, 571, 624, 624, 638, 638], "q = (1/2, 1/2, 1/2)": [104, 104, 104, 104, 124, 124, 124, 124, 165, 165, 165, 165, 205, 205, 205, 205, 242, 242, 242, 242, 258, 258, 258, 258, 285, 285, 285, 285, 336, 336, 336, 336, 387, 387, 387, 387, 400, 400, 400, 400, 427, 427, 427, 427, 473, 473, 473, 473, 527, 527, 527, 527, 580, 580, 580, 580, 613, 613, 613, 613], "q = (0, 1/2, 1/2)": [108, 108, 117, 117, 129, 129, 132, 132, 142, 142, 149, 149, 219, 219, 229, 229, 235, 235, 238, 238, 252, 252, 255, 255, 266, 266, 310, 310, 325, 325, 337, 337, 350, 350, 364, 364, 416, 416, 419, 419, 428, 428, 456, 456, 477, 477, 480, 480, 514, 514, 521, 521, 547, 547, 577, 577, 637, 637, 639, 639]}, "dispersion_cm-1": {"(ζ, 0, 0)": {"ζ = 0": [0, 0, 0, 103, 120, 143, 148, 149, 165, 170, 177, 180, 182, 196, 203, 209, 218, 228, 238, 266, 274, 281, 288, 293, 299, 317, 319, 320, 322, 327, 334, 338, 338, 339, 339, 357, 371, 388, 390, 410, 448, 449, 461, 466, 469, 482, 501, 506, 525, 528, 531, 536, 547, 569, 569, 577, 581, 593, 612, 626], "ζ = 1/4*": [51, 58, 89, 106, 112, 145, 147, 155, 155, 159, 162, 174, 179, 199, 214, 215, 218, 219, 234, 256, 264, 278, 293, 294, 300, 303, 313, 314, 325, 330, 338, 341, 342, 346, 350, 357, 373, 398, 399, 415, 444, 445, 457, 471, 471, 487, 493, 514, 516, 525, 526, 536, 547, 569, 569, 575, 589, 604, 611, 625], "ζ = 1/2": [89, 89, 101, 101, 138, 138, 144, 144, 158, 158, 166, 166, 175, 175, 208, 208, 232, 232, 245, 245, 252, 252, 292, 292, 308, 308, 313, 313, 321, 321, 344, 344, 350, 350, 357, 357, 390, 390, 418, 418, 443, 443, 461, 461, 478, 478, 502, 502, 508, 508, 544, 544, 554, 554, 571, 571, 604, 604, 619, 619]}, "(0, ζ, 0)": {"ζ = 0": [0, 0, 0, 103, 120, 143, 148, 149, 165, 170, 180, 182, 196, 203, 209, 210, 218, 228, 238, 259, 266, 274, 281, 288, 297, 317, 319, 320, 322, 327, 334, 335, 338, 339, 339, 357, 361, 388, 390, 410, 448, 460, 461, 466, 469, 482, 501, 506, 522, 525, 528, 531, 536, 569, 569, 571, 581, 593, 626, 668], "ζ = 1/4*": [43, 47, 79, 106, 121, 130, 139, 150, 160, 164, 174, 186, 193, 200, 201, 215, 223, 226, 236, 256, 275, 276, 278, 294, 294, 299, 310, 319, 327, 327, 328, 340, 341, 346, 350, 362, 374, 383, 401, 404, 449, 459, 461, 463, 470, 486, 501, 505, 512, 515, 528, 537, 537, 557, 562, 565, 594, 596, 642, 667], "ζ = 1/2": [84, 84, 92, 92, 126, 126, 146, 146, 155, 155, 168, 168, 193, 193, 207, 207, 227, 227, 245, 245, 276, 276, 282, 282, 296, 296, 320, 320, 324, 324, 333, 333, 343, 343, 368, 368, 373, 373, 419, 419, 440, 440, 462, 462, 484, 484, 498, 498, 504, 504, 534, 534, 549, 549, 557, 557, 600, 600, 661, 661]}, "(0, 0, ζ)": {"ζ = 0": [0, 0, 0, 103, 120, 145, 148, 149, 165, 170, 177, 180, 182, 196, 209, 217, 218, 228, 259, 266, 274, 281, 283, 288, 297, 317, 319, 322, 322, 327, 335, 338, 338, 339, 343, 357, 361, 371, 388, 390, 426, 448, 461, 466, 482, 501, 506, 517, 522, 528, 530, 531, 536, 569, 571, 577, 581, 593, 626, 655], "ζ = 1/4*": [55, 57, 106, 111, 126, 131, 134, 147, 157, 158, 169, 179, 182, 190, 208, 215, 224, 242, 247, 258, 259, 276, 278, 280, 283, 311, 312, 314, 318, 319, 325, 327, 354, 356, 365, 372, 373, 377, 384, 393, 435, 437, 448, 470, 476, 482, 495, 513, 527, 529, 534, 536, 541, 564, 568, 574, 605, 609, 631, 651], "ζ = 1/2": [98, 98, 108, 108, 116, 116, 136, 136, 156, 156, 183, 183, 193, 193, 210, 210, 222, 222, 248, 248, 254, 254, 262, 262, 294, 294, 314, 314, 319, 319, 322, 322, 366, 366, 371, 371, 382, 382, 411, 411, 433, 433, 440, 440, 462, 462, 513, 513, 516, 516, 544, 544, 558, 558, 571, 571, 624, 624, 638, 638]}}, "density_of_states": {"bin_width_cm-1": 40, "percent_of_modes": [0, 1, 6, 9, 6, 8, 9, 7, 9, 7, 7, 6, 5, 8, 4, 5, 1]}, "mean_frequency_cm-1": 342, "mean_frequency_by_element_cm-1": {"Y": 180, "Mn": 289, "O": 414}, "debye_temperature_of_the_mean_frequency_K": 656, "widest_gap_cm-1": 0, "zero_point_energy_meV_per_atom": 63.6, "vibrational_free_energy_meV_per_atom": {"50 K": 64, "100 K": 62, "200 K": 54, "298 K": 39, "600 K": -46, "1000 K": -214}, "vibrational_entropy_J_per_K_mol_atoms": {"50 K": 0.8, "100 K": 3.9, "200 K": 11.7, "298 K": 18.7, "600 K": 34.0, "1000 K": 46.2}, "isochoric_heat_capacity_J_per_K_mol_atoms": {"50 K": 2.2, "100 K": 7.3, "200 K": 15.5, "298 K": 19.6, "600 K": 23.4, "1000 K": 24.3}, "isochoric_specific_heat_at_298_K_J_per_g_K": 0.51, "mean_on_site_force_constant_N_per_m": {"Y": 211, "Mn": 333, "O": 178}, "rms_displacement_along_one_axis_at_298_K_Å": {"Y": 0.068, "Mn": 0.063, "O": 0.076}, "rms_displacement_along_one_axis_at_0_K_Å": {"Y": 0.036, "Mn": 0.037, "O": 0.055}, "rms_displacement_by_axis_at_298_K_Å": {"Y": {"a": 0.064, "b": 0.07, "c": 0.069}, "Mn": {"a": 0.069, "b": 0.059, "c": 0.06}, "O": {"a": 0.078, "b": 0.075, "c": 0.074}}}, "measured": ["Measured: highest zone-centre phonon 617.3 cm⁻¹ (powder, polarized micro-Raman at room temperature)."], "structure": {"cell": {"a": 5.834, "b": 7.388, "c": 5.279}, "sites": [["Y", "4c", 0.0831, 0.25, 0.4822], ["Mn", "4a", 0, 0, 0], ["O", "4c", 0.4602, 0.25, 0.6146], ["O", "8d", 0.1731, 0.5544, 0.7017]], "relaxed_in": "r²SCAN+U (U = 1.7 eV on Mn)", "starting_structure": "a calculated one from the Materials Project"}, "ground_state": {"method": "r²SCAN+U", "program": "dft", "energy_above_hull_meV_per_atom": 7, "magnetic_order": "ferromagnetic"}, "notes_on_the_results": {"notes": ["The zone's boundary is listed only where a wave doubles the cell. The softest mode there has 54% of its kinetic energy on Y, 25% on Mn and 21% on O, and moves the atoms mostly along c. Y moves furthest.", "The spectrum has no gap wider than 6 cm⁻¹.", "The forces are those of its calculated ferromagnetic order at 0 K.", "The remaining notes are on the crystal's structure and ground state.", "The crystal lies 7 meV per atom above another structure of this formula, a measured one (COD 2011820) in space group P6_3cm.", "The gap depends on the magnetic order: on the k-points of the final runs in r²SCAN+U, an order with opposed spins at +4.5 meV per Mn has a gap about 0.9 eV wider than the given order's."]}, "run_times": {"this_property": ["r²SCAN+U single point, 81 runs (spin-polarised): from 25 s (20 atoms, 256 k-points) to 5.9 min (40 atoms, 128 k-points) on 16 vCPUs, summing to 3.3 h.", "PBEsol+U single point, 5 runs (20 atoms, spin-polarised): from 8 s (24 k-points, light settings) to 37 s (54 k-points) on 4 vCPUs, summing to 1.7 min.", "PBEsol+U single point (20 atoms, 192 k-points, spin-polarised): 12 s on 16 vCPUs (AMD EPYC).", "PBEsol+U search for the lowest filling of the orbitals, 2 runs (20 atoms, 18 k-points, spin-polarised, light settings): 9 to 12 s each on 4 vCPUs (AMD EPYC).", "PBEsol+U relaxation (20 atoms, 90 k-points, spin-polarised, 6 steps): 17 s on 16 vCPUs (AMD EPYC).", "PBEsol+U single point with band energies, 3 runs (20 atoms, 180 k-points, spin-polarised): from 12 s (bands at 15 k-points) to 22 s (bands at 128 k-points) on 16 vCPUs (AMD EPYC), summing to 46 s.", "PBEsol+U DFPT permittivity and Born charges with their ground state (20 atoms, 180 k-points, 720-point k-mesh for the field's response in a reduced basis, spin-polarised): 9.4 min on 16 vCPUs (AMD EPYC).", "phonopy, phonon spectrum and thermal properties from given force constants (20 atoms): 8 s on 4 vCPUs (Intel Xeon).", "phonopy, phonon density of states from given force constants (20 atoms): 3 s on 4 vCPUs (Intel Xeon).", "phonopy, phonon dispersion from given force constants (20 atoms): 1 s on 4 vCPUs (Intel Xeon).", "Together these used 55 vCPU-hours."]}}